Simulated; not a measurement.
{"material": "KAg2", "space_group": "P6_3/mmc (194)", "method": "Plane-wave PAW DFT in our DFT code, on a perfect, fully ordered crystal, which may really be disordered, or stable only at another pressure or temperature. The main method, r²SCAN, relaxed it at 0 K within its space group, and searched its primitive cell for a lower electronic or magnetic state. Its Fermi surface is in r²SCAN, PBEsol, LAK (the meta-GGA of Lebeda, Aschebrock and Kümmel), HSE06 and r²SCAN with spin–orbit coupling, all from that structure and any moments, with no further search. Spin–orbit coupling is left out unless it's named. The interpolated bands were cut into sheets at a row of energies, for a thermal mean at 295 K, and Chambers's formula was summed over the electrons' semiclassical orbits on them, without magnetic breakdown. Except in any section on phonons, the scattering isn't calculated. Every state is assumed to have either the same mean free path λ or the same relaxation time, whose size then cancels from the weak-field Hall coefficient. In r²SCAN with spin–orbit coupling the sheets are the program's coarser ones, since the run with the usual ones failed. The Hall tensors for assumed scattering in r²SCAN with spin–orbit coupling, at 295 K, and any bands' parts of them, come instead from further runs, in which our own code summed the weak-field limit of Chambers's formula over the sheets' triangles, with no orbits. Those sheets were cut at the usual accuracy, though in r²SCAN with spin–orbit coupling without the program's optional refinement.", "definitions": "The Hall tensor R is that of E = (R B) × J, and is negative for electrons. Its mean is a third of its trace. The Hall density is 1/|eR|, from that mean, and counts the carriers only for a single round pocket. ρλ is the resistivity times an equal path, and its mean is that of the mean conductivity. The Hall mobility is the size of the mean R over the mean resistivity, so in an anisotropic metal it mixes directions. It's left out where the anisotropy is extreme, or puts it above the mobility for every choice of axes. The ballistic conductance is per area of the named plane. x lies along a, y in the plane of a and b, and z at right angles to both.", "tests": "Our tests, as shares of a Hall tensor's largest component (or of 0.5e-10 m³/C, if that is more), for assumed scattering: in the main method, finer meshes and sheets moved about 4,000 metals' tensors at 0 K by a median 0.3%, about one in 100 by over 10%, and the worst by 56%. Our own sum over the triangles stands in for the orbits where the usual sheets failed, where ρλ differs over tenfold between directions, or where the tensors at 0 and 295 K lie very far apart. In PBEsol, VASP with BoltzTraP2 repeated 131 cells of up to 8 atoms within a median 2.5% for equal paths and 5% for equal times, though a tenth were over about 20% off, and the worst 73%. The finer settings moved the mean transverse magnetoresistance at 100 T nm by a median 0.3% of itself and up to 20%, where it's over 0.001%. HSE06's k-mesh is twice as coarse as the others', and neither it nor the phonons' meshes were tested.", "lab_check": "Our Hall coefficients missed their lab check, which was fixed beforehand for equal paths. In 15 nonmagnetic compounds at room temperature, two of them silicides and none an aluminide, the main method's differed from the measured ones by a median 59%, with one sign wrong, and 5 of 14 elements' signs were wrong too. For equal times the compounds' differed by 57%, with no sign wrong. With the phonons' own scattering they differed by 39%, with no sign wrong, in the 14 that gave a value. Most of the measurements are of films or were read off figures, and three doubtful ones were left out. Other studies of three of our worst misses, which we looked for only afterwards, differ from those used by up to tenfold and lie nearer to ours, so these figures may overstate our errors up to twofold.", "series": ["Crystals in P6_3/mmc with 4 K and 2+6 X in the primitive cell: Hall coefficients"], "doubts": ["Some of these results are doubtful; see the notes after them."], "with_the_phonons'_scattering": "Its phonons weren't calculated, so its stability is unchecked too.", "Hall_coefficient_at_295_K_for_assumed_scattering_1e-10_m3_C": {"r²SCAN": {"equal_mean_free_paths": {"field along a": -0.938, "field along c": -4.47, "mean": -2.12}, "equal_relaxation_times": {"field along a": -1.43, "field along c": -2.71, "mean": -1.85}}, "PBEsol": {"equal_mean_free_paths": {"field along a": -0.955, "field along c": -4.34, "mean": -2.08}, "equal_relaxation_times": {"field along a": -1.54, "field along c": -2.66, "mean": -1.91}}, "LAK": {"equal_mean_free_paths": {"field along a": -0.955, "field along c": -4.42, "mean": -2.11}, "equal_relaxation_times": {"field along a": -1.66, "field along c": -2.54, "mean": -1.96}}, "HSE06": {"equal_mean_free_paths": {"field along a": -0.95, "field along c": -4.51, "mean": -2.14}, "equal_relaxation_times": {"field along a": -1.54, "field along c": -3.32, "mean": -2.13}}, "r²SCAN with spin–orbit coupling": {"equal_mean_free_paths": {"field along a": -0.891, "field along c": -4.48, "mean": -2.09}, "equal_relaxation_times": {"field along a": -1.29, "field along c": -2.69, "mean": -1.76}}}, "its_mean_for_equal_paths": {"sign": "All 5 methods with a value have it negative, though they share that assumption.", "range_across_methods_1e-10_m3_C": 0.06, "as_percent_of_their_mean_size": 2.8}, "from_that_mean": {"r²SCAN": {"sign": "as of electrons", "Hall_density_1e22_per_cm3": 2.95, "Hall_density_per_atom": 0.71, "Hall_mobility_for_each_nm_of_path_cm2_V_s": 1.04}, "PBEsol": {"sign": "as of electrons", "Hall_density_1e22_per_cm3": 2.99, "Hall_density_per_atom": 0.721, "Hall_mobility_for_each_nm_of_path_cm2_V_s": 1.03}, "LAK": {"sign": "as of electrons", "Hall_density_1e22_per_cm3": 2.96, "Hall_density_per_atom": 0.713, "Hall_mobility_for_each_nm_of_path_cm2_V_s": 1.04}, "HSE06": {"sign": "as of electrons", "Hall_density_1e22_per_cm3": 2.92, "Hall_density_per_atom": 0.703, "Hall_mobility_for_each_nm_of_path_cm2_V_s": 1.05}, "r²SCAN with spin–orbit coupling": {"sign": "as of electrons", "Hall_density_1e22_per_cm3": 2.99, "Hall_density_per_atom": 0.72, "Hall_mobility_for_each_nm_of_path_cm2_V_s": 1.03}}, "by_band_in_r²SCAN_for_equal_paths": {"about": "The bands near the Fermi level, upwards in energy, but for those with next to no part. Two that a screw axis sticks together on a face of the zone count as one.", "bands": [{"percent_of_the_conductivity": 50.2, "part_of_the_mean_Hall_coefficient_1e-10_m3_C": 2.3}, {"percent_of_the_conductivity": 49.8, "part_of_the_mean_Hall_coefficient_1e-10_m3_C": -4.42}]}, "magnetoresistance": {"about": "The rise of the resistivity in a field, in % and to no finer than 0.001, for equal paths. It depends only on the field times the path. A mean is over fields and currents along x, y and z. These values have no lab check.", "transverse_mean": {"r²SCAN": {"100 T nm": 1.0, "1000 T nm": 34.0}, "PBEsol": {"100 T nm": 1.0, "1000 T nm": 35.0}, "LAK": {"100 T nm": 1.0, "1000 T nm": 34.0}, "HSE06": {"100 T nm": 1.1, "1000 T nm": 34.0}, "r²SCAN with spin–orbit coupling": {"100 T nm": 1.2, "1000 T nm": 38.0}}, "longitudinal_mean": {"r²SCAN": {"100 T nm": 0.3, "1000 T nm": 8.4}, "PBEsol": {"100 T nm": 0.32, "1000 T nm": 8.6}, "LAK": {"100 T nm": 0.3, "1000 T nm": 8.4}, "HSE06": {"100 T nm": 0.32, "1000 T nm": 8.6}, "r²SCAN with spin–orbit coupling": {"100 T nm": 0.28, "1000 T nm": 6.9}}, "in_r²SCAN_at_100_T_nm": {"field along x": {"current along x": 0.38, "current along y": 0.95, "current along z": 1.6}, "field along y": {"current along x": 0.95, "current along y": 0.38, "current along z": 1.6}, "field along z": {"current along x": 0.51, "current along y": 0.51, "current along z": 0.16}}}, "Fermi_surface": {"r²SCAN": {"rho_lambda_1e-16_ohm_m2": {"along a": 19.5, "along c": 22.0, "mean": 20.3}, "mean_speed_1e5_m_s": 8.95, "ballistic_conductance_1e15_S_m2": {"(0001)": 0.301, "(10-10)": 0.346, "(11-20)": 0.358, "(10-11)": 0.384}}, "PBEsol": {"rho_lambda_1e-16_ohm_m2": {"along a": 19.5, "along c": 21.9, "mean": 20.3}, "mean_speed_1e5_m_s": 8.62, "ballistic_conductance_1e15_S_m2": {"(0001)": 0.305, "(10-10)": 0.347, "(11-20)": 0.359, "(10-11)": 0.384}}, "LAK": {"rho_lambda_1e-16_ohm_m2": {"along a": 19.5, "along c": 22.3, "mean": 20.3}, "mean_speed_1e5_m_s": 8.86, "ballistic_conductance_1e15_S_m2": {"(0001)": 0.301, "(10-10)": 0.347, "(11-20)": 0.358, "(10-11)": 0.383}}, "HSE06": {"rho_lambda_1e-16_ohm_m2": {"along a": 19.6, "along c": 21.7, "mean": 20.3}, "mean_speed_1e5_m_s": 9.86, "ballistic_conductance_1e15_S_m2": {"(0001)": 0.305, "(10-10)": 0.346, "(11-20)": 0.356, "(10-11)": 0.384}}, "r²SCAN with spin–orbit coupling": {"rho_lambda_1e-16_ohm_m2": {"along a": 19.5, "along c": 22.2, "mean": 20.3}, "mean_speed_1e5_m_s": 8.88, "ballistic_conductance_1e15_S_m2": {"(0001)": 0.299, "(10-10)": 0.346, "(11-20)": 0.358, "(10-11)": 0.383}}}, "at_0_K": {"Hall_coefficient_1e-10_m3_C": {"r²SCAN": {"equal_mean_free_paths": {"field along a": -0.939, "field along c": -4.47, "mean": -2.12}, "equal_relaxation_times": {"field along a": -1.42, "field along c": -2.71, "mean": -1.85}}}, "largest_change_of_a_component_with_finer_meshes_and_sheets_in_r²SCAN": {"equal_mean_free_paths": {"1e-10_m3_C": 0.004, "percent_of_the_largest_component": 0.1}, "equal_relaxation_times": {"1e-10_m3_C": 0.009, "percent_of_the_largest_component": 0.3}}}, "copper_calculated_likewise": {"Hall_coefficient_at_295_K_1e-10_m3_C": {"with_the_phonons'_scattering": {"r²SCAN": -0.399, "PBEsol": -0.389, "RPBE": -0.477}, "equal_mean_free_paths": {"r²SCAN": -0.357, "PBEsol": -0.358, "LAK": -0.35, "HSE06": -0.375}, "equal_relaxation_times": {"r²SCAN": -0.452, "PBEsol": -0.453, "LAK": -0.444, "HSE06": -0.472}}, "transverse_magnetoresistance_at_100_T_nm_percent": {"r²SCAN": 0.027, "PBEsol": 0.027, "LAK": 0.027, "HSE06": 0.028}}, "structure_in_r²SCAN": {"conventional_cell": {"lengths_A": [5.8097, 5.8097, 9.8854], "angles_deg": [90.0, 90.0, 120.0]}, "primitive_vectors_A": [[5.8097, 0.0, 0.0], [-2.9049, 5.0314, 0.0], [0.0, 0.0, 9.8854]], "fractional_sites": [["K", 0.3333, 0.6667, 0.061], ["K", 0.6667, 0.3333, 0.561], ["K", 0.6667, 0.3333, 0.939], ["K", 0.3333, 0.6667, 0.439], ["Ag", 0.0, 0.0, 0.0], ["Ag", 0.0, 0.0, 0.5], ["Ag", 0.8349, 0.6697, 0.25], ["Ag", 0.3303, 0.1651, 0.25], ["Ag", 0.8349, 0.1651, 0.25], ["Ag", 0.1651, 0.3303, 0.75], ["Ag", 0.6697, 0.8349, 0.75], ["Ag", 0.1651, 0.8349, 0.75]]}, "notes_on_the_results": {"doubts": ["In HSE06 the program warned of a possible lower state, with a gap or unpaired spins, though true metals can get that warning too. None was searched for."]}, "run_times": ["r²SCAN relaxation of the crystal, with a search for lower electronic states, in our DFT code (12 atoms): 126 s on 32 vCPUs (AMD EPYC 9755).", "r²SCAN Fermi sheets at 295 K, with their orbits in a magnetic field, in our DFT code (12 atoms): 160 s on 16 vCPUs (AMD EPYC).", "r²SCAN Fermi sheets at 0 K, with their orbits in a magnetic field, in our DFT code, 2 runs (12 atoms): 20 to 120 s each on 16 vCPUs (AMD EPYC, Intel Xeon).", "PBEsol Fermi sheets at 295 K, with their orbits in a magnetic field, in our DFT code (12 atoms): 93 s on 16 vCPUs (Intel Xeon).", "LAK Fermi sheets at 295 K, with their orbits in a magnetic field, in our DFT code (12 atoms): 188 s on 16 vCPUs (Intel Xeon).", "HSE06 Fermi sheets at 295 K, with their orbits in a magnetic field, in our DFT code (12 atoms): 405 s on 16 vCPUs (Intel Xeon).", "r²SCAN with spin–orbit coupling Fermi sheets at 295 K, with their orbits in a magnetic field, in our DFT code, in which at least one calculation stopped for want of memory: 193 s on 16 vCPUs (Intel Xeon).", "r²SCAN with spin–orbit coupling Fermi sheets at 295 K, with their orbits in a magnetic field, in our DFT code (12 atoms): 46 s on 16 vCPUs (AMD EPYC).", "r²SCAN with spin–orbit coupling Fermi sheets at 295 K, for the sum over their triangles, in our DFT code (12 atoms): 235 s on 16 vCPUs (Intel Xeon)."]}